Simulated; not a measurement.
{"formula": "RaFe2Se4", "space_group": "I4/m", "property": "effective masses", "method": {"name": "r²SCAN+rVV10 without spin–orbit coupling or phonons, as the bare bands' conductivity masses, averaged over each edge's carriers at 300 K", "program": "The DFT code and BoltzTraP2 26.3.1", "known_error": "We have no test on magnets, whose masses depend strongly on the functional."}, "notes": ["A carrier's mass is the harmonic mean over directions.", "The distance to the next band is the least at one k-point, among the states within 0.1 eV of the edge.", "Spin–orbit coupling on its heavy atoms can change the masses markedly.", "The moments are held in their order, which a real crystal may have lost at 300 K. Another order, even of nearly the same energy, can halve or double a heavy mass.", "Coordinates of k are in the reciprocal axes of the conventional cell.", "The remaining notes are on the crystal's structure and ground state.", "Nearly all the compounds of Ra from which the hull is built are copies of like elements' compounds, so a missing competing phase is likelier than usual.", "Without a U, the gap in r²SCAN+rVV10 of a compound with moments on an open d shell can be several times too narrow.", "r²SCAN+rVV10 can choose the wrong magnetic order, or give one to a crystal that really has none."], "caution": "Some of these results are doubtful; see the notes after them.", "structure": {"cell": {"a": 8.109, "c": 5.511}, "sites": [["Ra", "2a", 0, 0, 0], ["Fe", "4d", 0, 0.5, 0.25], ["Se", "8h", 0.2029, 0.383, 0]], "relaxed_in": "r²SCAN+rVV10", "starting_structure": "a calculated one, made by putting other elements into a structure from the Materials Project or the Crystallography Open Database, with its cell estimated from like compounds, by learned potentials and a fit to DFT's volumes"}, "values": {"electron_mass_mₑ": 2.5, "electron_masses_by_direction_mₑ": {"in the ab plane": 2.2, "along c": 3.0}, "electron_density_of_states_mass_mₑ": 5.6, "effective_density_of_conduction_states_at_300_K_per_cm3": 3.3e+20, "conduction_bottom_at": "zone-boundary point k = (0.5, 0.5, 0)", "distance_to_the_next_conduction_band_of_its_spin_eV": 0.05, "hole_mass_mₑ": 1.5, "hole_masses_by_direction_mₑ": {"in the ab plane": 3.3, "along c": 0.72}, "hole_density_of_states_mass_mₑ": 5.9, "effective_density_of_valence_states_at_300_K_per_cm3": 3.6e+20, "valence_top_at": "near k = (0.17, 0.46, 0.51)", "distance_to_the_next_valence_band_of_its_spin_eV": 0.28}, "ground_state": {"method": "r²SCAN+rVV10", "program": "dft", "energy_above_hull_meV_per_atom": 0, "magnetic_order": "antiferromagnetic"}, "notes_on_the_results": {"notes": ["HSE06 puts the conduction bottom at zone-boundary point k = (1, 0, 0), so the electrons' masses may differ from these.", "HSE06 puts the valence top at zone-boundary point k = (0.5, 0, 0.5), so the holes' masses may differ from these.", "The gap of these bands, 1.08 eV, is well under HSE06's, 1.88, but HSE06 can overstate the gaps of such compounds, so either may be the nearer."]}, "run_times": {"this_property": ["r²SCAN+rVV10 single point with band energies, 5 runs (7 atoms, 256 k-points, spin-polarised): from 39 s (bands at 50 k-points) to 91 s (bands at 284 k-points) on 16 vCPUs, summing to 5.0 min.", "r²SCAN+rVV10 single point with band energies (7 atoms, 256 k-points, bands at 1 k-point, spin-polarised): 57 s on 4 vCPUs (AMD EPYC).", "BoltzTraP2, band interpolation and Boltzmann transport (7 atoms, 14 bands, 557 irreducible k-points): 9 s on 4 vCPUs (AMD EPYC).", "Together these used 85 vCPU-minutes."]}}